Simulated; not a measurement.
{"formula": "Sc8Mo", "space_group": "I4/mmm", "property": "Bader charges", "method": {"name": "r²SCAN, with Bader's analysis of the density", "program": "our DFT code", "known_error": "In our tests on over 100 crystals, our DFT code's and VASP's mean charges of an element differed by 0.01 e in the median, and by about 0.3 e at most, in perchlorates, where our DFT code's match a calculation with all the electrons."}, "notes": ["Sites are numbered by element in the order of the structure's list, and are given only where an element's atoms differ by 0.05 e or more.", "A Bader charge is not an oxidation state: in a salt it's usually smaller, and in an alloy it also counts how the atoms share the space.", "Our own script averages the atoms' charges, and gives any maximum of the density on a bond between two like atoms of a non-metal or metalloid to those atoms.", "Electrons between the atoms, as in an electride, count as an atom's unless the density has a maximum there.", "The remaining notes are on the crystal's structure and ground state.", "r²SCAN can give a metal moments that are too large, or that the real one lacks, and can choose the wrong order."], "caution": "The crystal's structure or ground state is in some doubt; see the notes after the results.", "structure": {"cell": {"a": 9.428, "c": 4.705}, "sites": [["Sc", "8h", 0.3436, 0.3436, 0], ["Sc", "8i", 0.3182, 0, 0], ["Mo", "2a", 0, 0, 0]], "relaxed_in": "r²SCAN", "starting_structure": "a calculated one from the Alexandria database"}, "values": {"mean_charges_e": {"Sc": 0.53, "Mo": -3.76}, "charges_of_unlike_sites_e": {"Sc1": 0.35, "Sc2": 0.71}, "mean_basin_volumes_Å3": {"Sc": 19.9, "Mo": 45.8}, "electrons_outside_the_atoms_per_formula_unit": 0.45}, "ground_state": {"method": "r²SCAN", "program": "our DFT code", "energy_above_hull_meV_per_atom": 141, "magnetic_order": "antiferromagnetic", "kind_of_order_is_decided_in_this_method": false}, "notes_on_the_results": {"notes": ["The density has maxima away from the nuclei, whose 0.45 electrons per formula unit belong to no atom.", "The remaining notes are on the crystal's structure and ground state.", "The magnetic order is undecided, since the lowest states are too close to rank with confidence."]}, "run_times": {"this_property": ["Our DFT code, r²SCAN single point with Bader charges, 2 runs (18 atoms, 324 k-points, spin-polarised): 2.1 min each on 16 vCPUs (Intel Xeon)."]}}